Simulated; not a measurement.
{"formula": "Li3BN2", "space_group": "P2_1/c", "property": "electronic permittivity and Born charges", "method": {"name": "HSE06 perturbation theory, with the ions held, on the structure from r²SCAN", "program": "dft", "known_error": "In our tests of HSE06 on 19 crystals without moments, the electronic permittivity was typically 2% from the measured one, and at worst 35% too low."}, "notes": ["The indices and the reflectance, at normal incidence, hold well below the gap and above the vibrations, and the polarisability is by Clausius and Mossotti's relation. A single permittivity is a mean over directions, and the single index and the reflectance follow from the mean electronic permittivity. The principal indices are listed lowest first, and the birefringence is their spread.", "Tensors have x along a and y in the plane of a and b, and a Born tensor is that of the atom at its site's listed position, with a row for each direction of the field. An element's sites are numbered in the structure's order.", "The structure's stability wasn't tested in HSE06.", "The remaining notes are on the crystal's structure and ground state.", "The gap in r²SCAN is typically 20 to 30% too narrow, by our tests."], "values": {"electronic_permittivity": 3.49, "refractive_index": 1.87, "principal_refractive_indices": [1.779, 1.897, 1.929], "birefringence": 0.15, "reflectance_below_the_gap": 0.092, "electronic_polarisability_Å3_per_formula_unit": 6.03, "electronic_permittivity_tensor": [[3.7, 0, 0.11], [0, 3.6, 0], [0.11, 0, 3.19]], "born_charges_e": [{"site": "Li1", "mean": 0.96, "tensor": [[1.04, -0.11, 0.05], [0.1, 0.92, -0.05], [0.05, 0, 0.92]]}, {"site": "Li2", "mean": 1.02, "tensor": [[1.07, -0.09, -0.16], [0.07, 1.01, -0.06], [-0.06, -0.03, 0.98]]}, {"site": "Li3", "mean": 1.07, "tensor": [[0.93, -0.08, 0.09], [0.01, 1.13, 0.04], [-0.04, -0.05, 1.15]]}, {"site": "B", "mean": 1.09, "tensor": [[1.88, 1.42, 0.47], [1.36, 1.26, 0.38], [0.46, 0.35, 0.15]]}, {"site": "N1", "mean": -2.07, "tensor": [[-2.53, -0.64, -0.26], [-0.77, -2.15, -0.2], [-0.27, -0.16, -1.54]]}, {"site": "N2", "mean": -2.07, "tensor": [[-2.39, -0.79, -0.19], [-0.66, -2.16, -0.16], [-0.14, -0.21, -1.65]]}]}, "structure": {"cell": {"a": 5.105, "b": 7.039, "c": 6.722, "beta": 112.85}, "sites": [["Li", "4e", 0.2428, 0.2078, 0.3136], ["Li", "4e", 0.2487, 0.5126, 0.1247], ["Li", "4e", 0.2503, 0.5167, 0.5012], ["B", "4e", 0.2851, 0.6803, 0.8239], ["N", "4e", 0.0652, 0.5618, 0.7813], ["N", "4e", 0.4938, 0.2032, 0.1338]], "relaxed_in": "r²SCAN", "starting_structure": "a calculated one from the Materials Project"}, "ground_state": {"method": "r²SCAN", "program": "dft", "energy_above_hull_meV_per_atom": 0, "magnetic_order": "none"}, "run_times": {"this_property": ["HSE06 single point (24 atoms, 12 k-points): 6 s on 16 vCPUs (AMD EPYC).", "HSE06 DFPT permittivity and Born charges with their ground state (24 atoms, 12 k-points, further k-points of its own for the field's response): 30 s on 16 vCPUs (AMD EPYC).", "Together these used 9.6 vCPU-minutes."]}}